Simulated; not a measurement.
{"formula": "LaPd2Ge2", "space_group": "I4/mmm", "property": "Raman spectrum", "method": {"name": "harmonic modes at Γ, from force constants by perturbation theory in r²SCAN", "program": "The DFT code, with our own scripts for the modes and their symmetries", "known_error": "In our tests on 8 metals, half of 23 measured Raman lines were met within 2.1%, but three were 13 to 15% off."}, "notes": ["Only a few kinds of bond are examined in naming a mode's motion, so it may also stretch others.", "The lines' areas aren't calculated.", "The k-points can move a metal's low modes far: in our tests a denser mesh raised one by half in one metal, and made a large imaginary one real in another."], "caution": "Some of these results are doubtful; see the notes after them.", "values": {"lines_allowed_by_symmetry": 4, "strongest_line_cm-1": null, "strongest_line_percent_of_area": null, "strongest_line_efficiency_1e-9_per_cm_per_sr": null, "total_efficiency_1e-9_per_cm_per_sr": null, "lines": [{"frequency_cm-1": 46, "symmetry": "Eg", "kinetic_energy_and_motion": "Pd 73%, Ge 27%"}, {"frequency_cm-1": 103, "symmetry": "B1g", "kinetic_energy_and_motion": "Pd 100%"}, {"frequency_cm-1": 194, "symmetry": "Eg", "kinetic_energy_and_motion": "Ge 73%, Pd 27%; stretches Pd–Ge"}, {"frequency_cm-1": 218, "symmetry": "A1g", "kinetic_energy_and_motion": "Ge 100%; stretches Ge–Ge"}], "optical_modes_by_where_symmetry_allows_them": {"Raman": "A1g + B1g + 2Eg", "infrared": "2A2u + 2Eu"}}, "structure": {"cell": {"a": 4.387, "c": 10.113}, "sites": [["La", "2a", 0, 0, 0], ["Pd", "4d", 0, 0.5, 0.25], ["Ge", "4e", 0, 0, 0.3758]], "relaxed_in": "r²SCAN", "starting_structure": "a calculated one from the Materials Project"}, "ground_state": {"method": "r²SCAN", "program": "dft", "energy_above_hull_meV_per_atom": 0, "magnetic_order": "none"}, "notes_on_the_results": {"notes": ["In r²SCAN the crystal has no gap, so any laser would be in resonance.", "A separate calculation of its harmonic spectrum, by frozen waves, found no imaginary mode at its own wavevectors.", "The remaining notes are on the crystal's structure and ground state.", "Learned potentials relaxed some other structures of this formula and put them higher, and DFT didn't calculate them, so one may still be lower."]}, "run_times": {"this_property": ["r²SCAN DFPT Γ-point phonons with their ground state (5 atoms, 864 k-points): 1.8 min on 16 vCPUs (AMD EPYC)."]}}